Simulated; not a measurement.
{"subject": "A step of wet etching: the Ge–Ge bond of GeH(GeH₃)(OH)–GeH₃, attacked in water by water, with 3 further water molecules", "context": "The cluster is a free molecule that stands for one site of germanium, with no lattice to hold it. The etchant is met in rinses and every aqueous bath. Clusters and etchants are crossed systematically, so this needn't be a workable etch, and one step's rate isn't a film's etch rate.", "cluster_smiles": "[OH][GeH:1]([GeH3])[GeH3:2]", "etchant_smiles": "[OH2:3]", "numbered_atoms": "1 is the centre, 2 leaves it, and 3 or an atom like it attacks. Protons on N, O, S and halogens are free to move, so the names are of the starting forms.", "total_charge": 0, "method": {"search": "A learned potential (OrbMol-v2), with a correction for the solvent that we fitted to DFT, searched at random for the complexes, intermediates and saddles, with protons passing directly or by way of the other molecules. It kept only paths on which the named etchant breaks the named bond, though a water may bind the centre too, and which leave the cluster's other bonds whole. So an attack by another of the molecules, on another bond or on a capping group may be faster. Most of that search ran on a quicker network that we taught to copy the potential, which then refined the lowest. All structures are closed shells, so no path by way of radicals, or of the solid's own electrons and holes, was searched.", "structures_and_vibrations": "B3LYP-D4 in PySCF, in a C-PCM continuum of water with SMD's radii (but at least 2 Å for metals), then converged the lowest candidates, followed each saddle downhill to both its ends by relaxations in short steps, and gave the vibrations, by differences of its forces. Its basis is def2-SVP on H to F, and def2-TZVP on heavier atoms without the main groups' f functions, with diffuse functions on N, chalcogens and halogens. Every structure, vibration and energy here is from DFT or beyond. ", "energies": "Final energies are single points by PySCF, in the def2-TZVPD basis with density fitting, in SMD's continuum of water at 25 °C, with SMD18's radii for Br and I and at least 2 Å for each metal. Elements past Kr have def2's scalar-relativistic core potentials, and there is no other relativity, no spin–orbit coupling and no counterpoise correction. The second continuum is C-PCM, with 1.2 times the van der Waals radii (1.32 Å for H, and at least 2.4 Å for metals) and no surface tensions. The values in a vacuum are on the same structures. There most ions with two or more negative charges don't bind their last electrons, which only the basis holds in. CCSD(T) is a composite estimate of its basis limit in a vacuum, with ωB97M-V's solvation energy added: Hartree–Fock in quadruple zeta, MP2's correlation extrapolated from triple and quadruple zeta (both by PySCF), and Psi4's DLPNO-CCSD(T) less its local MP2 in triple zeta, with its normal cut-offs, but for a tight one on pairs and looser ones on triples. The bases are jun-cc-pV(n+d)Z for H, B to F and Al to Cl, cc-pwCVnZ for the d block, and aug-cc-pwCVnZ less its highest diffuse shell for the heavier p block, with core potentials from Cu on. The d block's outer cores and the heavier p block's d shells are correlated, and other cores are frozen. On 14 small reactions of ours, the local approximation was 0.014 eV (0.6% of their mean size) from canonical CCSD(T) on average, and at most 0.04 eV (3%), and bound every complex a little too weakly.", "charges_and_bond_orders": "Charges, Wiberg's bond orders (both in intrinsic atomic orbitals) and frontier levels are ωB97M-V's in SMD. Atoms are numbered by their lines in that point's own structure, and angles are in degrees.", "free_energies": "A free energy adds to each method's energy the zero-point and thermal terms of a rigid rotor and harmonic oscillator, with Grimme's free-rotor entropy for soft modes, at 1 mol/L. Each state is the lowest arrangement that was found for it, with no symmetry number or entropy of conformers, so values are for one bond. Changes of conformer and of hydrogen bonds, the moves of protons away from an intermediate's centre or within the reactants' and products' complexes, and a metal's uptake of water are all taken to be fast.", "barriers_and_rates": "The barrier is the largest rise in free energy along the path, from the separate reactants, their complex, or any intermediate that is reached before that rise's top. B3LYP-D4, with estimated thermal terms, judges which minima off the path are so reached. But where such a minimum seemed deep enough to raise the barrier, and its way in lay within about 30 kJ/mol of that top, ωB97M-V at 25 °C settles it for all methods. Every method's barrier is along the path that is lowest by ωB97M-V, which needn't be its own lowest. Rates are Eyring's, with no tunnelling or recrossing. The continuum is that of pure water at 25 °C at every temperature, which is a rough stand-in for a hot or concentrated bath, and its own entropy is counted in the energy. Bringing molecules together costs a gas's entropy here, so a barrier from the separate reactants probably grows too fast with temperature, by roughly 15 kJ/mol in 100 K, and these rates give no reliable activation energy."}, "known_errors": "These calculations missed their check against measurements, in every method. On 31 measured rates of molecules in water, ωB97M-V's barriers are 13 kJ/mol (17%) off on average, which is over a hundredfold in rate. It orders 49 of 53 clearly different pairs of molecules' rates rightly, but its differences are about as far off as the measured ones are large. Against 19 etch rates of Si, Ge and their compounds, each taken as one site's barrier, it's 27 kJ/mol (30%) off, and orders only 16 of 21 clear pairs rightly, so it doesn't predict selectivities. Its 22 activation energies are 30 kJ/mol (51%) too low on average. No molecule tested an oxidation, fluoride's attack on Si, or any bond of Si or Ge but Si–O, and nothing tested HfO₂, ZrO₂, a low-k film or any III–V compound but AlN. For bonds of Ge, ωB97M-V rightly makes SiGe slower than Si in TMAH, but with a barrier 40 kJ/mol (46%) too high. That of Ge in H₂O₂ is 57 (83%) too high, which wrongly makes it slower than Si there, though it really etches far faster. In our own tests, three new searches in place of the one, with an earlier and less thorough way of following them up, moved 102 barriers by 4 kJ/mol (6%) on average, 13 of them by over 10, and by at most 26. Converging and vibrating the structures again in a triple-zeta basis on every atom moved 21 smaller cases' barriers by 1.2 kJ/mol (1.4%) on average, and by at most 4. The forces leave out the grid's response. Adding it, on a finer grid, moved 34 structures' free energies by 0.3 kJ/mol on average (0.4% of a typical barrier), and by at most 3.", "separate_reactants": {"about": "The zero of every level is the cluster alone at 1 mol/L, and the etchant together with its waters at 13.8 mol/L, which is pure water's 55.3 shared among such clusters, each in the continuum.", "cluster": {"centre": "Ge2", "centre's_charge": 0.59, "centre's_neighbours": [{"atoms": "Ge2–Ge4", "group": "GeH₃, which leaves", "length_ang": 2.443, "bond_order": 0.96, "charge": 0.25}, {"atoms": "Ge2–O1", "group": "OH", "length_ang": 1.845, "bond_order": 0.73, "charge": -0.89, "hydrogen_bonds_accepted": 0, "angle_from_the_leaving_atom": 108}, {"atoms": "Ge2–Ge3", "group": "GeH₃", "length_ang": 2.444, "bond_order": 0.96, "charge": 0.25, "angle_from_the_leaving_atom": 114}, {"atoms": "Ge2–H6", "group": "H", "length_ang": 1.544, "bond_order": 0.95, "charge": -0.09, "angle_from_the_leaving_atom": 112}], "highest_filled_eV": -9.004, "lowest_empty_eV": 1.026}, "etchant_with_its_waters": {"molecules": "4 H₂O", "highest_filled_eV": -11.552}}, "mechanism": "direct: no adduct of the new group was found to lie on the path", "lowest_path_found": [{"point": "the reactants' complex", "molecules": "Ge₃H₈O + 4 H₂O", "free_energy_at_25_C_kJ_per_mol": {"ωB97M-V": 12.9, "PBE0-D3(BJ)": 8.8, "r²SCAN-D4": 9.2, "LC-ωPBE-D3(BJ)": 10.8, "ωB97M-V in C-PCM": 21.8}, "energy_without_thermal_terms_by_ωB97M-V_kJ_per_mol": -37.3, "centre": "Ge2", "centre's_charge": 0.57, "centre's_neighbours": [{"atoms": "Ge2–Ge4", "group": "GeH₃, which leaves", "length_ang": 2.445, "bond_order": 0.96, "charge": 0.25}, {"atoms": "Ge2–O1", "group": "OH", "length_ang": 1.842, "bond_order": 0.73, "charge": -0.85, "hydrogen_bonds_accepted": 1, "angle_from_the_leaving_atom": 109}, {"atoms": "Ge2–Ge3", "group": "GeH₃", "length_ang": 2.443, "bond_order": 0.97, "charge": 0.26, "angle_from_the_leaving_atom": 114}, {"atoms": "Ge2–H10", "group": "H", "length_ang": 1.547, "bond_order": 0.94, "charge": -0.09, "angle_from_the_leaving_atom": 110}]}, {"point": "saddle 1", "what": "Between the two ends of its descents, Ge2–O6 forms and Ge2–Ge4 breaks.", "unstable_mode_per_cm": "41i", "that_mode_mostly_changes": ["Ge2–Ge4"], "free_energy_at_25_C_kJ_per_mol": {"ωB97M-V": 141.8, "PBE0-D3(BJ)": 141.6, "r²SCAN-D4": 136.6, "LC-ωPBE-D3(BJ)": 156.0, "ωB97M-V in C-PCM": 151.2}, "energy_without_thermal_terms_by_ωB97M-V_kJ_per_mol": 105.7, "centre": "Ge2", "centre's_charge": 1.01, "centre's_neighbours": [{"atoms": "Ge2–Ge4", "group": "GeH₃, which leaves", "length_ang": 3.796, "bond_order": 0.06, "charge": -0.41}, {"atoms": "Ge2–O1", "group": "OH", "length_ang": 1.816, "bond_order": 0.74, "charge": -0.85, "hydrogen_bonds_accepted": 1, "angle_from_the_leaving_atom": 63}, {"atoms": "Ge2–Ge3", "group": "GeH₃", "length_ang": 2.437, "bond_order": 0.95, "charge": 0.3, "angle_from_the_leaving_atom": 77}, {"atoms": "Ge2–O6", "group": "OH₂", "length_ang": 1.898, "bond_order": 0.6, "charge": -0.69, "hydrogen_bonds_accepted": 0, "angle_from_the_leaving_atom": 158}, {"atoms": "Ge2–H10", "group": "H", "length_ang": 1.535, "bond_order": 0.91, "charge": -0.08, "angle_from_the_leaving_atom": 95}], "other_imaginary_modes_counted_as_real_per_cm": ["59i"]}, {"point": "intermediate 1", "what": "an intermediate with the bond broken and a new group on the centre", "molecules": "Ge₂H₇O₂⁺ + GeH₃⁻ + 3 H₂O", "free_energy_at_25_C_kJ_per_mol": {"ωB97M-V": 128.4, "PBE0-D3(BJ)": 125.0, "r²SCAN-D4": 119.4, "LC-ωPBE-D3(BJ)": 140.1, "ωB97M-V in C-PCM": 135.7}, "energy_without_thermal_terms_by_ωB97M-V_kJ_per_mol": 89.4, "centre": "Ge2", "centre's_charge": 1.01, "centre's_neighbours": [{"atoms": "Ge2–Ge4", "group": "GeH₃, which leaves", "length_ang": 4.187, "bond_order": 0, "charge": -0.3}, {"atoms": "Ge2–O1", "group": "OH₂", "length_ang": 1.901, "bond_order": 0.58, "charge": -0.69, "hydrogen_bonds_accepted": 0, "angle_from_the_leaving_atom": 46}, {"atoms": "Ge2–Ge3", "group": "GeH₃", "length_ang": 2.437, "bond_order": 0.95, "charge": 0.3, "angle_from_the_leaving_atom": 72}, {"atoms": "Ge2–O5", "group": "OH", "length_ang": 1.802, "bond_order": 0.79, "charge": -0.84, "hydrogen_bonds_accepted": 1, "angle_from_the_leaving_atom": 91}, {"atoms": "Ge2–H10", "group": "H", "length_ang": 1.531, "bond_order": 0.94, "charge": -0.07, "angle_from_the_leaving_atom": 147}], "imaginary_modes_counted_as_real_per_cm": ["42i"]}, {"point": "saddle 2", "what": "Between the two ends of its descents, H9 moves from O1 to Ge4.", "unstable_mode_per_cm": "627i", "that_mode_mostly_changes": ["Ge4–H9", "O1–H9"], "free_energy_at_25_C_kJ_per_mol": {"ωB97M-V": 126.0, "PBE0-D3(BJ)": 120.9, "r²SCAN-D4": 113.4, "LC-ωPBE-D3(BJ)": 134.5, "ωB97M-V in C-PCM": 130.8}, "energy_without_thermal_terms_by_ωB97M-V_kJ_per_mol": 91.7, "note": "By ωB97M-V, with the thermal terms, it lies under a neighbouring minimum, and so is no barrier from that side.", "centre": "Ge2", "centre's_charge": 1.01, "centre's_neighbours": [{"atoms": "Ge2–Ge4", "group": "GeH₃, which leaves", "length_ang": 4.167, "bond_order": 0, "charge": -0.2}, {"atoms": "Ge2–O1", "group": "OH₂", "length_ang": 1.882, "bond_order": 0.62, "charge": -0.72, "hydrogen_bonds_accepted": 0, "angle_from_the_leaving_atom": 44}, {"atoms": "Ge2–Ge3", "group": "GeH₃", "length_ang": 2.436, "bond_order": 0.95, "charge": 0.29, "angle_from_the_leaving_atom": 73}, {"atoms": "Ge2–O5", "group": "OH", "length_ang": 1.806, "bond_order": 0.78, "charge": -0.85, "hydrogen_bonds_accepted": 1, "angle_from_the_leaving_atom": 91}, {"atoms": "Ge2–H10", "group": "H", "length_ang": 1.532, "bond_order": 0.94, "charge": -0.07, "angle_from_the_leaving_atom": 147}], "other_changing_bonds": [{"atoms": "O1–H9", "length_ang": 1.152, "bond_order": 0.48}, {"atoms": "Ge4–H9", "length_ang": 1.951, "bond_order": 0.42}]}, {"point": "the products' complex", "molecules": "Ge₂H₆O₂ + GeH₄ + 3 H₂O", "free_energy_at_25_C_kJ_per_mol": {"ωB97M-V": 10.6, "PBE0-D3(BJ)": 22.3, "r²SCAN-D4": 14.2, "LC-ωPBE-D3(BJ)": 10.7, "ωB97M-V in C-PCM": 14.6}, "energy_without_thermal_terms_by_ωB97M-V_kJ_per_mol": -26.0, "centre": "Ge2", "centre's_charge": 1.03, "centre's_neighbours": [{"atoms": "Ge2–Ge4", "group": "GeH₄, which leaves", "length_ang": 4.127, "bond_order": 0, "charge": 0.39}, {"atoms": "Ge2–O1", "group": "OH", "length_ang": 1.839, "bond_order": 0.71, "charge": -0.85, "hydrogen_bonds_accepted": 1}, {"atoms": "Ge2–Ge3", "group": "GeH₃", "length_ang": 2.439, "bond_order": 0.94, "charge": 0.25}, {"atoms": "Ge2–O6", "group": "OH", "length_ang": 1.802, "bond_order": 0.79, "charge": -0.9, "hydrogen_bonds_accepted": 0}, {"atoms": "Ge2–H10", "group": "H", "length_ang": 1.539, "bond_order": 0.92, "charge": -0.1}]}], "barrier": {"at_25_C_kJ_per_mol": {"ωB97M-V": 141.8, "PBE0-D3(BJ)": 141.6, "r²SCAN-D4": 136.6, "LC-ωPBE-D3(BJ)": 156.0, "ωB97M-V in C-PCM": 151.2}, "range_over_the_methods_kJ_per_mol": 19.4, "that_range_as_percent_of_ωB97M-V's_barrier": 14, "by_ωB97M-V_it_runs": "from the separate reactants to saddle 1", "its_parts_by_ωB97M-V_kJ_per_mol": {"energy_in_a_vacuum": 183.1, "the_continuum": -77.4, "zero_point_energy": -4.1, "thermal_enthalpy": 1.4, "minus_T_times_entropy": 38.7}, "the_same_rise_by_the_structures'_B3LYP-D4_kJ_per_mol": 146.8}, "rates": [{"celsius": 25, "barrier_by_ωB97M-V_kJ_per_mol": 141.8, "log10_of_the_rate_per_second_in_pure_water": {"ωB97M-V": -12.0, "PBE0-D3(BJ)": -12.0, "r²SCAN-D4": -11.1, "LC-ωPBE-D3(BJ)": -14.5, "ωB97M-V in C-PCM": -13.7}}, {"celsius": 80, "barrier_by_ωB97M-V_kJ_per_mol": 150.1, "log10_of_the_rate_per_second_in_pure_water": {"ωB97M-V": -9.3, "PBE0-D3(BJ)": -9.3, "r²SCAN-D4": -8.6, "LC-ωPBE-D3(BJ)": -11.4, "ωB97M-V in C-PCM": -10.7}}, {"celsius": 160, "barrier_by_ωB97M-V_kJ_per_mol": 162.6, "log10_of_the_rate_per_second_in_pure_water": {"ωB97M-V": -6.6, "PBE0-D3(BJ)": -6.6, "r²SCAN-D4": -6.0, "LC-ωPBE-D3(BJ)": -8.4, "ωB97M-V in C-PCM": -7.8}}], "another_path": {"mechanism": "direct: no adduct of the new group was found to lie on the path", "points": ["the reactants' complex", {"point": "saddle 3", "what": "Between the two ends of its descents, Ge2–O6 forms, Ge2–Ge4 breaks and H24 moves from O6 to O8.", "unstable_mode_per_cm": "25i", "that_mode_mostly_changes": ["Ge2–Ge4"], "free_energy_at_25_C_kJ_per_mol": {"ωB97M-V": 142.9, "PBE0-D3(BJ)": 140.7, "r²SCAN-D4": 136.0, "LC-ωPBE-D3(BJ)": 155.8, "ωB97M-V in C-PCM": 154.1}, "energy_without_thermal_terms_by_ωB97M-V_kJ_per_mol": 99.3, "centre": "Ge2", "centre's_charge": 1.01, "centre's_neighbours": [{"atoms": "Ge2–Ge4", "group": "GeH₃, which leaves", "length_ang": 3.621, "bond_order": 0.09, "charge": -0.41}, {"atoms": "Ge2–O1", "group": "OH", "length_ang": 1.834, "bond_order": 0.69, "charge": -0.85, "hydrogen_bonds_accepted": 1, "angle_from_the_leaving_atom": 69}, {"atoms": "Ge2–Ge3", "group": "GeH₃", "length_ang": 2.433, "bond_order": 0.95, "charge": 0.26, "angle_from_the_leaving_atom": 78}, {"atoms": "Ge2–O6", "group": "OH", "length_ang": 1.851, "bond_order": 0.69, "charge": -0.81, "hydrogen_bonds_accepted": 1, "angle_from_the_leaving_atom": 168}, {"atoms": "Ge2–H10", "group": "H", "length_ang": 1.537, "bond_order": 0.91, "charge": -0.09, "angle_from_the_leaving_atom": 82}], "other_changing_bonds": [{"atoms": "O6–H24", "length_ang": 1.524, "bond_order": 0.19}, {"atoms": "O8–H24", "length_ang": 1.031, "bond_order": 0.64}], "other_imaginary_modes_counted_as_real_per_cm": ["40i"]}, {"point": "intermediate 2", "what": "an intermediate with the bond broken and a new group on the centre", "molecules": "Ge₂H₆O₂ + GeH₃⁻ + H₃O⁺ + 2 H₂O", "free_energy_at_25_C_kJ_per_mol": {"ωB97M-V": 134.3, "PBE0-D3(BJ)": 127.8, "r²SCAN-D4": 122.0, "LC-ωPBE-D3(BJ)": 146.0, "ωB97M-V in C-PCM": 147.3}, "energy_without_thermal_terms_by_ωB97M-V_kJ_per_mol": 88.9, "centre": "Ge2", "centre's_charge": 1.03, "centre's_neighbours": [{"atoms": "Ge2–Ge4", "group": "GeH₃, which leaves", "length_ang": 4.31, "bond_order": 0, "charge": -0.33}, {"atoms": "Ge2–O1", "group": "OH", "length_ang": 1.828, "bond_order": 0.73, "charge": -0.83, "hydrogen_bonds_accepted": 1, "angle_from_the_leaving_atom": 55}, {"atoms": "Ge2–Ge3", "group": "GeH₃", "length_ang": 2.429, "bond_order": 0.96, "charge": 0.29, "angle_from_the_leaving_atom": 134}, {"atoms": "Ge2–O5", "group": "OH", "length_ang": 1.828, "bond_order": 0.73, "charge": -0.83, "hydrogen_bonds_accepted": 1, "angle_from_the_leaving_atom": 55}, {"atoms": "Ge2–H10", "group": "H", "length_ang": 1.54, "bond_order": 0.91, "charge": -0.1, "angle_from_the_leaving_atom": 103}]}, {"point": "saddle 4", "what": "Between the two ends of its descents, H22 moves from O7 to Ge4.", "unstable_mode_per_cm": "847i", "that_mode_mostly_changes": ["O7–H22", "Ge4–H22"], "free_energy_at_25_C_kJ_per_mol": {"ωB97M-V": 130.1, "PBE0-D3(BJ)": 123.7, "r²SCAN-D4": 114.1, "LC-ωPBE-D3(BJ)": 138.3, "ωB97M-V in C-PCM": 134.4}, "energy_without_thermal_terms_by_ωB97M-V_kJ_per_mol": 92.6, "note": "By ωB97M-V, with the thermal terms, it lies under a neighbouring minimum, and so is no barrier from that side.", "centre": "Ge2", "centre's_charge": 1.04, "centre's_neighbours": [{"atoms": "Ge2–Ge4", "group": "GeH₃, which leaves", "length_ang": 4.223, "bond_order": 0, "charge": -0.18}, {"atoms": "Ge2–O1", "group": "OH", "length_ang": 1.828, "bond_order": 0.73, "charge": -0.83, "hydrogen_bonds_accepted": 1, "angle_from_the_leaving_atom": 59}, {"atoms": "Ge2–Ge3", "group": "GeH₃", "length_ang": 2.437, "bond_order": 0.94, "charge": 0.27, "angle_from_the_leaving_atom": 96}, {"atoms": "Ge2–O5", "group": "OH", "length_ang": 1.829, "bond_order": 0.72, "charge": -0.83, "hydrogen_bonds_accepted": 1, "angle_from_the_leaving_atom": 58}, {"atoms": "Ge2–H10", "group": "H", "length_ang": 1.532, "bond_order": 0.93, "charge": -0.08, "angle_from_the_leaving_atom": 142}], "other_changing_bonds": [{"atoms": "Ge4–H22", "length_ang": 1.927, "bond_order": 0.47}, {"atoms": "O7–H22", "length_ang": 1.18, "bond_order": 0.45}]}, "the products' complex"], "barrier_at_25_C_kJ_per_mol": {"ωB97M-V": 142.9, "PBE0-D3(BJ)": 140.7, "r²SCAN-D4": 136.0, "LC-ωPBE-D3(BJ)": 155.8, "ωB97M-V in C-PCM": 154.1}}, "net_reaction": {"about": "That bond's reaction with the neutral reagent, between separate molecules in the continuum with no explicit water, each at 1 mol/L but for water, which is pure. Against eight measured equilibria, ωB97M-V's net reactions are 28 kJ/mol (109%) too favourable for the four in which HF replaces a borate's OH, and 6 (47%) off on average for the rest.", "smiles": "O + [OH][GeH]([GeH3])[GeH3] >> [GeH4] + [OH][GeH]([OH])[GeH3]", "free_energy_at_25_C_kJ_per_mol": {"ωB97M-V": -18.9, "PBE0-D3(BJ)": -6.4, "r²SCAN-D4": -17.4, "LC-ωPBE-D3(BJ)": -14.8, "CCSD(T)": -12.7, "ωB97M-V in C-PCM": -18.7}, "energy_without_thermal_terms_by_ωB97M-V_kJ_per_mol": -0.6}, "other_saddles_or_held_points": {"about": "These are the structures' own B3LYP-D4 energies, with no thermal terms, above the reactants' complex. None is on the paths above.", "list": [{"between": ["the reactants' complex", "an adduct"], "is_a_saddle": true, "energy_kJ_per_mol": 88.6, "changing_bonds_ang": ["O–H 1.06", "Ge–O 2.31", "O–H 1.45", "O–H 1.12", "O–H 1.34"]}, {"between": ["an adduct", "a side reaction's product"], "is_a_saddle": true, "energy_kJ_per_mol": 89.1, "changing_bonds_ang": ["O–Ge 2.30", "O–H 1.06", "O–H 1.46", "O–H 1.13", "O–H 1.32"]}, {"between": ["the reactants' complex", "an adduct"], "is_a_saddle": true, "energy_kJ_per_mol": 128.4, "changing_bonds_ang": ["Ge–O 2.15", "O–H 1.39", "O–H 1.09", "O–H 1.33", "O–H 1.11"]}, {"between": ["intermediate 2", "an adduct"], "is_a_saddle": true, "energy_kJ_per_mol": 140.8, "changing_bonds_ang": ["Ge–Ge 3.48"]}]}, "starts_in_the_search": 8646, "doubts": ["Some of these results are doubtful; see the notes after them."], "series": ["Ge(GeH₃)–GeH₃, with H or OH on the centre, in which what changes is the number of OH groups on the centre", "GeH(GeH₃)(OH)–GeH₃ with each etchant"], "structures_ang": {"the separate cluster": ["O 2.057 -0.289 0.924", "Ge 0.764 0.193 -0.300", "Ge -0.419 -1.825 -1.007", "Ge -0.672 1.883 0.724", "H 1.656 -0.690 1.712", "H 1.636 0.779 -1.431", "H -1.472 -1.474 -2.078", "H 0.562 -2.861 -1.594", "H -1.140 -2.458 0.201", "H -1.389 1.284 1.951", "H 0.155 3.101 1.184", "H -1.737 2.357 -0.285"], "the reactants' complex": ["O 0.065 -1.557 1.001", "Ge -1.509 -0.613 0.849", "Ge -1.395 1.314 2.348", "Ge -1.876 -0.013 -1.493", "O 1.535 1.724 -0.350", "O 2.060 0.145 1.806", "O 1.880 -0.064 -2.392", "O 1.150 -2.454 -1.293", "H 0.791 -0.972 1.335", "H -2.566 -1.643 1.312", "H -2.821 1.821 2.648", "H -0.599 2.457 1.690", "H -0.711 0.933 3.676", "H -1.510 -1.176 -2.436", "H -3.369 0.329 -1.691", "H -1.043 1.223 -1.882", "H 1.634 1.095 -1.111", "H 0.580 1.885 -0.288", "H 1.909 0.787 1.065", "H 1.796 0.619 2.609", "H 1.247 0.129 -3.099", "H 1.600 -0.947 -2.036", "H 0.708 -2.163 -0.449", "H 0.443 -2.860 -1.818"], "saddle 1": ["O -0.158 0.132 1.129", "Ge -0.473 -0.430 -0.569", "Ge 1.263 -1.854 -1.517", "Ge -0.044 -3.095 2.100", "O 2.229 1.837 -1.795", "O -0.260 1.239 -1.446", "O -1.883 2.064 1.951", "O -1.614 3.147 -0.492", "H -0.077 -0.707 1.662", "H -1.977 -0.665 -0.767", "H 0.800 -3.313 -1.410", "H 2.545 -1.616 -0.708", "H 1.456 -1.445 -2.987", "H -0.280 -3.587 3.605", "H 1.272 -3.974 1.872", "H -1.036 -4.168 1.450", "H -1.245 1.331 1.758", "H -0.821 2.040 -1.079", "H 2.725 1.724 -0.968", "H 0.712 1.517 -1.573", "H 2.615 1.185 -2.404", "H -1.475 2.578 2.665", "H -1.793 2.840 0.441", "H -2.482 3.222 -0.919"], "intermediate 1": ["O -0.060 0.501 -1.500", "Ge 1.545 0.137 -0.549", "Ge 1.839 -2.279 -0.677", "Ge -2.241 -1.648 -0.661", "O 1.230 0.754 1.114", "O -0.312 -0.982 2.523", "O -0.943 2.884 -1.224", "O 0.079 3.218 1.245", "H -0.842 -0.180 -1.266", "H 2.501 1.156 -1.174", "H 1.502 -2.718 -2.108", "H 0.898 -2.933 0.343", "H 3.307 -2.583 -0.342", "H -2.157 -3.143 -1.192", "H -3.819 -1.496 -0.775", "H -2.236 -2.035 0.891", "H 0.687 0.116 1.650", "H 0.549 2.344 1.257", "H -0.970 -1.347 1.897", "H 0.205 -1.752 2.807", "H -0.422 1.468 -1.419", "H -0.543 3.498 -1.860", "H -0.572 3.137 -0.334", "H 0.775 3.884 1.354"], "saddle 2": ["O -0.078 0.454 -1.480", "Ge 1.537 0.137 -0.567", "Ge 1.871 -2.273 -0.671", "Ge -2.249 -1.602 -0.657", "O 1.251 0.753 1.107", "O -0.263 -1.003 2.536", "O -0.977 2.880 -1.221", "O 0.067 3.197 1.253", "H -0.923 -0.280 -1.206", "H 2.493 1.155 -1.196", "H 1.577 -2.734 -2.106", "H 0.913 -2.937 0.326", "H 3.333 -2.566 -0.298", "H -2.132 -3.095 -1.163", "H -3.800 -1.394 -0.884", "H -2.308 -1.916 0.901", "H 0.720 0.112 1.648", "H 0.546 2.328 1.254", "H -0.971 -1.305 1.933", "H 0.244 -1.807 2.731", "H -0.434 1.409 -1.413", "H -0.572 3.493 -1.854", "H -0.600 3.125 -0.334", "H 0.756 3.869 1.363"], "the products' complex": ["O 1.866 -0.124 2.118", "Ge 0.658 1.014 1.327", "Ge 1.285 0.964 -1.029", "Ge -2.609 2.471 -0.732", "O -1.850 -1.457 -0.147", "O -0.974 0.350 1.709", "O 0.254 -3.089 -0.755", "O 2.452 -2.345 0.682", "H 1.736 -0.202 3.077", "H 0.713 2.334 2.117", "H 0.502 -0.136 -1.760", "H 2.795 0.673 -1.110", "H 0.986 2.332 -1.666", "H -1.468 3.167 0.028", "H -3.278 3.478 -1.686", "H -2.040 1.300 -1.550", "H -1.087 -2.036 -0.400", "H -2.009 -0.898 -0.923", "H -1.275 -0.321 1.045", "H -3.652 1.944 0.269", "H 1.066 -2.800 -0.263", "H 0.485 -2.997 -1.692", "H 2.256 -1.542 1.231", "H 3.187 -2.081 0.109"], "saddle 3": ["O -0.582 0.350 1.847", "Ge -1.533 0.069 0.304", "Ge -0.339 -1.304 -1.312", "Ge -1.091 -3.034 2.115", "O 1.816 1.552 -2.960", "O -1.461 1.777 -0.406", "O 1.864 1.299 1.265", "O 0.940 2.567 -0.739", "H -0.543 -0.547 2.260", "H -3.009 -0.170 0.660", "H -0.967 -2.704 -1.365", "H 1.131 -1.389 -0.874", "H -0.437 -0.636 -2.698", "H -0.049 -4.087 1.512", "H -2.376 -3.749 1.485", "H -1.214 -3.765 3.535", "H 0.996 0.917 1.575", "H 1.320 0.744 -3.175", "H 2.741 1.264 -2.892", "H -2.019 2.413 0.071", "H 2.173 1.872 1.984", "H 1.400 2.095 0.059", "H 1.293 2.155 -1.600", "H -0.055 2.310 -0.650"], "intermediate 2": ["O 1.347 -1.191 0.378", "Ge -0.311 -1.940 0.205", "Ge -0.674 -2.214 -2.181", "Ge 0.632 1.422 2.732", "O -1.519 -0.688 0.765", "O -1.895 1.433 -0.832", "O 0.380 2.472 -0.311", "O 1.953 0.758 -1.368", "H 1.511 -0.840 1.277", "H -0.382 -3.109 1.205", "H -0.534 -0.828 -2.833", "H -2.085 -2.775 -2.416", "H 0.384 -3.177 -2.741", "H -0.660 0.539 3.089", "H 0.909 1.888 4.228", "H 1.636 0.170 2.778", "H -1.917 1.108 -1.746", "H -1.309 -0.338 1.655", "H -1.813 0.616 -0.266", "H 1.043 1.828 -0.778", "H -0.559 2.109 -0.555", "H 0.490 2.285 0.702", "H 1.766 -0.007 -0.756", "H 1.611 0.479 -2.233"], "saddle 4": ["O 1.109 -1.242 -0.471", "Ge -0.623 -1.800 -0.294", "Ge -0.842 -3.225 1.670", "Ge 0.817 1.574 1.798", "O -1.643 -0.298 -0.078", "O -1.650 1.787 -1.800", "O 0.768 2.570 -1.139", "O 2.081 0.571 -2.232", "H 1.465 -0.914 0.375", "H -0.987 -2.275 -1.705", "H -0.350 -2.428 2.889", "H 0.015 -4.487 1.477", "H -2.320 -3.609 1.846", "H 1.237 2.327 3.120", "H 1.656 0.242 2.003", "H -0.585 1.005 2.282", "H -1.710 1.007 -1.188", "H -1.492 0.107 0.796", "H -2.381 2.372 -1.547", "H 1.314 1.857 -1.608", "H -0.187 2.367 -1.405", "H 0.821 2.274 0.002", "H 1.778 0.371 -3.131", "H 1.710 -0.152 -1.660"]}, "notes_on_the_results": {"doubts": ["For saddle 3: the surface is so flat that the vibrations don't confirm it as a saddle."]}, "run_times": ["search by a learned potential (OrbMol-v2) plus a model of solvation (24 atoms): 871 s on 32 vCPUs (AMD EPYC).", "convergence of saddles, with the descents to their ends, by B3LYP-D4 in C-PCM water, in PySCF, 11 runs (24 atoms): 110 to 985 s each on 8 vCPUs (AMD EPYC, Intel Xeon).", "relaxation of the lowest candidates by B3LYP-D4 in C-PCM water, in PySCF, 4 runs (24 atoms): 354 to 494 s each on 8 vCPUs (AMD EPYC).", "vibrations by B3LYP-D4 in C-PCM water, in PySCF, 9 runs (12 to 24 atoms): 214 to 915 s each on 16 vCPUs (AMD EPYC).", "search by a learned potential (OrbMol-v2) plus a model of solvation, 2 runs (12 atoms): 18 to 287 s each on 16 vCPUs (AMD EPYC).", "relaxation of the lowest candidates by B3LYP-D4 in C-PCM water, in PySCF, 5 runs (3 to 12 atoms): 17 to 159 s each on 4 vCPUs (AMD EPYC).", "vibrations by B3LYP-D4 in C-PCM water, in PySCF, 4 runs (3 to 12 atoms): 7 to 235 s each on 4 vCPUs (AMD EPYC, Intel Xeon).", "search by a learned potential (OrbMol-v2) plus a model of solvation, 3 runs (3 to 10 atoms): 10 to 240 s each on 4 vCPUs (AMD EPYC).", "def2-TZVPD single points in PySCF, in four functionals in SMD water, and in ωB97M-V also in C-PCM and a vacuum, 13 runs (3 to 24 atoms): 18 to 899 s each on 4 vCPUs (AMD EPYC, Intel Xeon)."]}